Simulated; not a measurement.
{"formula": "Ba2YTaO6", "space_group": "Fm-3m", "property": "point defect", "of": {"defect": "N on O's site"}, "method": {"name": "DD-RSH-CAM supercell at one k-point, with the atoms held where r²SCAN left them after a search in PBEsol, and corrected for its size", "program": "VASP 6.6.1, with our DFT code for the band gap and the permittivities, and pydefect 0.10.1 for the correction", "known_error": "Four deep acceptors' levels were 0.4 to 1.2 eV deeper than measured."}, "notes": ["The remaining notes are on the crystal's structure and ground state.", "In a wide-gap oxide of Ti, V, Nb, Ta, Mo or W, the gap in r²SCAN is typically 0 to 15% below the measured edge of absorption, by our tests."], "caution": "Some of these results are doubtful; see the notes after them.", "values": {"host_band_gap_eV": 6.22, "stable_charges": null, "transition_levels": [{"charges": "+3/+2", "above_valence_band_eV": 1.58, "below_conduction_band_eV": 4.64}, {"charges": "+2/0", "above_valence_band_eV": null, "below_conduction_band_eV": null}, {"charges": "0/-1", "above_valence_band_eV": 2.8, "below_conduction_band_eV": 3.42}]}, "structure": {"cell": {"a": 8.458}, "sites": [["Ba", "8c", 0.25, 0.25, 0.25], ["Y", "4a", 0, 0, 0], ["Ta", "4b", 0.5, 0.5, 0.5], ["O", "24e", 0.2643, 0, 0]], "relaxed_in": "r²SCAN", "starting_structure": "a calculated one from the Materials Project"}, "ground_state": {"method": "r²SCAN", "program": "our DFT code", "energy_above_hull_meV_per_atom": 0, "magnetic_order": "none"}, "notes_on_the_results": {"notes": ["The perfect crystal gains by a distortion that a defect or a carrier set off in another calculation, so it is probably unstable at 0 K, and these numbers are for the undistorted form.", "Charges from +3 to −1 were calculated, in a supercell of 60 atoms whose images lie 10.4 Å apart. There, at one mean-value k-point, away from Γ, VASP relaxed 17 defect structures with PBEsol, and then, with r²SCAN, the best at each charge that the defect held. A relaxation stops, often at its first step in the second functional, once it is predicted to gain under 4 meV more in the first or 8 meV in the second, and that gain is counted. One that runs out of steps may have up to 50 meV left. The size correction (after Kumagai and Oba) uses a static permittivity of 44.", "VASP then ran DD-RSH-CAM on five of the defect's structures and on the perfect cell, with the atoms held. Those are the states that were stable in r²SCAN or might become so, and the hybrid hasn't tested any other charge. The valence-band top is the perfect cell's highest level, moved by r²SCAN's step from its k-point to the true top, and the gap of 6.2 eV is DD-RSH-CAM's by our DFT code. These values leave out spin–orbit coupling, which narrows the ground state's gap by 0.07 eV. DD-RSH-CAM's share of exact exchange falls from 100% at short range to 24% at long range, which is the inverse of the crystal's electronic permittivity, and is half way between at 0.3 Å. Where a band edge is made of d levels whose shell isn't full, DD-RSH-CAM's gap can be far too wide: by 1 to 3 eV in the monoxides from MnO to NiO (Liu et al., 2020, J. Phys.: Condens. Matter 32, 015502). In our tests it is 0.7 eV too wide in TiO₂, whose shell is empty, and in LiCoO₂, whose cobalt has no moment, it is 6.5 eV where HSE06 gives 4.2.", "At a charge of +1 it was run only without spin, between two states that have spin. So a lower state there may have been missed, and the level that skips it isn't settled.", "As the Fermi level rises through the gap, the defect's charge seems to go from +3 to +2, then 0, then −1. (+3/+2) lies 1.58 eV above the valence-band top and 4.64 eV below the conduction-band bottom. (+2/0) isn't settled, and came out 2.48 eV above the valence-band top and 3.73 eV below the conduction-band bottom. It takes more than one electron at once (negative U), and there the charge +1 lies 0.16 eV higher. (0/−1) lies 2.80 eV above the valence-band top and 3.42 eV below the conduction-band bottom.", "Counting from the valence-band top, the study from r²SCAN's energies, in HSE06's gap of 5.0 eV, has (+3/+2) at 0.66 eV; (+2/0) at 1.54 eV; (0/−1) at 1.89 eV. That puts (+3/+2) 4.30 eV, (+2/0) 3.42 eV and (0/−1) 3.07 eV below HSE06's conduction-band bottom.", "At a charge of −1, it has 1 Ta at 1.90 Å and 1 Y at 2.26 Å, where O had 1 Ta at 1.99 Å and 1 Y at 2.24 Å. At a charge of 0, with one unpaired electron and 71% of the atoms' spin on one N, it has 1 Ta at 2.05 Å, 1 Y at 2.32 Å and 2 Ba at 2.91 Å, where O had 1 Ta at 1.99 Å, 1 Y at 2.24 Å and 2 Ba at 2.99 Å. At a charge of +2, with one unpaired electron and 65% of the atoms' spin on one N, it has 1 O at 1.39 Å and 1 Ta at 2.11 Å, where O had 1 Ta at 1.99 Å and 1 Y at 2.24 Å (of which 1 Y is now 2.58 Å away), and lies 0.7 Å off the site, and one O atom has moved 0.9 Å towards the defect's site. At a charge of +3, it has 2 O at 1.47 to 1.50 Å and 1 Ta at 2.04 Å, where O had 1 Ta at 1.99 Å and 1 Y at 2.24 Å (of which 1 Y is now 2.82 Å away), and lies 1.0 Å off the site, and 2 O atoms have moved 0.7 Å towards the defect's site.", "At a charge of +3, DD-RSH-CAM leaves a force of 1.1 eV/Å, net of any in the perfect cell, on an atom, so that state might gain up to some tenths of an eV by relaxing.", "No charge more positive than +3 was calculated, though it may reach one, so a level may be missing. Only the nearest neighbours are listed, so longer bonds may be left out.", "Another form of this crystal is 1 meV per atom lower, so this one may be unstable to a distortion that this supercell can't hold."]}, "run_times": {"this_property": ["Our DFT code, r²SCAN DFPT permittivity and Born charges with their ground state (10 atoms, 4×4×4 k-mesh, further k-points of its own for the field's response): 17 s on 4 vCPUs (AMD EPYC).", "Our DFT code, RPA@r²SCAN dielectric matrix at one q-point with its ground state (10 atoms, 4 k-points, 631 empty bands, 150 eV screening cutoff): 8 s on 16 vCPUs (AMD EPYC).", "Our DFT code, DD-RSH-CAM single point (10 atoms, 4×4×4 k-mesh): 16 s on 16 vCPUs (AMD EPYC).", "Our DFT code, HSE06 single point (10 atoms, 4×4×4 k-mesh): 15 s on 16 vCPUs (AMD EPYC).", "Our DFT code, r²SCAN single point with band energies (10 atoms, 5×5×5 k-mesh, bands at 4 k-points): 6 s on 4 vCPUs (AMD EPYC).", "Our DFT code, r²SCAN DFPT Γ-point phonons, permittivity and Born charges with their ground state (10 atoms, 4×4×4 k-mesh, further k-points of its own for the field's response): 40 s on 4 vCPUs (Intel Xeon).", "pydefect, finite-size charge corrections, 22 runs: 2 to 3 s each on 4 vCPUs, summing to 49 s.", "Its runs, timed or not, include those on the perfect crystal, and the semilocal search for the defect's structures."]}}